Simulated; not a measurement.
{"material": "amorphous Zr₀.₈Hf₀.₂O₂ on SiGe", "family": "amorphous insulators on silicon, germanium and other cubic channels", "design": {"channel": "SiGe", "host": "Zr", "guest": "Hf", "share": 0.2, "nitrogen": 0}, "what": "one periodic stack of amorphous Zr₀.₈Hf₀.₂O₂ and SiGe(001), with two interfaces", "formula": "Hf8Zr32Ge44O96Si44", "method": "A stack is periodic, with two abrupt interfaces on SiGe(001), and has no native oxide, interlayer, hydrogen or fixed charge. The insulator has just enough extra anions to take the electrons of the faces' cut bonds. The channel is an unstrained, ordered cell of eight atoms, and not a random alloy. The insulator was melted and quenched between the faces by the learned potential PET-MAD, with every mass set to 25 u, under restraints that keep the channel whole, its back bonds free of anions, the anions apart and the film unpolarised. Then r²SCAN relaxed it for up to about eight steps at one k-point, with the channel's inner planes held, and lined up the two sides by the potentials at their atoms. The insulator's edges are medians over 6 cells of the glass alone, which PET-MAD quenched and r²SCAN relaxed. They are from PBE0 with 1/ε∞ of exact exchange, in one snapshot of PET-MAD's zero-point and 300 K vibrations. The channel's edges are HSE06's at r²SCAN's lattice, with the valence edge raised as spin–orbit coupling raises r²SCAN's. The code is our DFT code, but for the channel's lattice and spin–orbit shift and the glass's ε∞, which are VASP's.", "check_against_measurements": {"summary": "This method failed its check, against internal photoemission from one group on 12 channels and photoemission from seven groups on silicon. Between channels, a change in the insulator's conduction edge over the channel's valence edge was 0.68 eV off (root mean square), where 0.5 was allowed and predicting no change gives 0.70. A change of insulator was 0.69 eV off for electrons, against 0.64, and 0.87 for holes, against 0.92. Without silica, both were about twice as far off as predicting no change. Against internal photoemission, the conduction edges of insulators other than silica lay 0.5 eV too low on silicon, on average, and 0.5 eV too high on germanium. Barriers for holes were 0.7 eV too high on average, and Al₂O₃'s and HfO₂'s on silicon 0.9 to 2.3 eV too high. Nine of the alloy channels weren't compared, SiGe among them. The channel's gap, which the barrier for electrons subtracts, is unchecked, as are the density, the permittivity and the bonds.", "properties": {}}, "caveats": ["The potential feels no long-range field, and it sets where the ions near the interface end up, and so the interface's dipole. Melting eight pairs again in r²SCAN moved their mean barriers by up to 0.7 eV, and the standard errors leave that out.", "A stack has a gap if r²SCAN gives it over 0.3 eV at its one k-point. The others are averaged in, and the mean is unsound if they are the majority.", "By our own rule, a cell is partly crystallised if its cations' strongest Bragg peak is over half a perfect crystal's. Glassy ones have 0.15 to 0.4 of it, and some lie between.", "The hybrid's gaps of these glasses can miss those of real films by about 2 eV either way. Silica's is 9.9 eV against a measured 8.9 (Afanas'ev and Stesmans, 2000)."], "this_stack": {"electron_barrier_ev": 1.61, "hole_barrier_ev": 3.032, "r2scan_gap_at_one_k_point_ev": 0.066}, "mean_of_all_stacks": {"electron_barrier_ev": 1.478, "hole_barrier_ev": 3.165, "percent_with_a_gap": 90.0}, "partly_crystallised": false, "strongest_bragg_peak_of_the_cations": 0.335, "mean_atom_of_the_channel_faces": {"bonds_to_insulator_anions": 2.125, "bonds_to_insulator_cations": 0.0, "bonds_along_the_face": 0.0, "share_with_under_four_bonds": 0.062}, "largest_force_left_ev_angstrom": 0.927, "quench_ps": 13.8, "structure_from_learned_potential": {"lattice_angstrom": [[11.106, 0.0, 0.0], [0.0, 11.106, 0.0], [0.0, 0.0, 30.997]], "sites_fractional": [["Si", 0.0278, 0.0324, 0.4462], ["Ge", 0.2486, 0.2468, 0.457], ["Si", 0.029, 0.5145, 0.4428], ["Ge", 0.2184, 0.745, 0.4451], ["Si", 0.5195, 0.0122, 0.4457], ["Ge", 0.7405, 0.2185, 0.4494], ["Si", 0.5384, 0.5168, 0.4543], ["Ge", 0.7294, 0.7524, 0.4481], ["Si", 0.1315, 0.3676, 0.4021], ["Ge", 0.3759, 0.1295, 0.4056], ["Si", 0.1124, 0.8818, 0.3989], ["Ge", 0.3821, 0.6224, 0.4098], ["Si", 0.6252, 0.3711, 0.4068], ["Ge", 0.8858, 0.1289, 0.4007], ["Si", 0.6184, 0.8787, 0.3988], ["Ge", 0.881, 0.6309, 0.4054], ["Si", 0.0061, 0.2541, 0.3569], ["Ge", 0.2505, 0.0034, 0.3587], ["Si", 0.9981, 0.7499, 0.3571], ["Ge", 0.2528, 0.5021, 0.3603], ["Si", 0.5034, 0.2496, 0.3601], ["Ge", 0.7511, 0.0016, 0.3577], ["Si", 0.4986, 0.7459, 0.359], ["Ge", 0.7493, 0.5012, 0.3611], ["Si", 0.1223, 0.125, 0.3135], ["Ge", 0.3778, 0.375, 0.3135], ["Si", 0.1223, 0.625, 0.3135], ["Ge", 0.3778, 0.875, 0.3135], ["Si", 0.6223, 0.125, 0.3135], ["Ge", 0.8778, 0.375, 0.3135], ["Si", 0.6223, 0.625, 0.3135], ["Ge", 0.8778, 0.875, 0.3135], ["Si", 0.0027, 0.0, 0.2687], ["Ge", 0.2472, 0.25, 0.2687], ["Si", 0.0027, 0.5, 0.2687], ["Ge", 0.2472, 0.75, 0.2687], ["Si", 0.5027, 0.0, 0.2687], ["Ge", 0.7472, 0.25, 0.2687], ["Si", 0.5027, 0.5, 0.2687], ["Ge", 0.7472, 0.75, 0.2687], ["Si", 0.1223, 0.375, 0.2239], ["Ge", 0.3778, 0.125, 0.2239], ["Si", 0.1223, 0.875, 0.2239], ["Ge", 0.3778, 0.625, 0.2239], ["Si", 0.6223, 0.375, 0.2239], ["Ge", 0.8778, 0.125, 0.2239], ["Si", 0.6223, 0.875, 0.2239], ["Ge", 0.8778, 0.625, 0.2239], ["Si", 0.0027, 0.25, 0.1791], ["Ge", 0.2472, 0.0, 0.1791], ["Si", 0.0027, 0.75, 0.1791], ["Ge", 0.2472, 0.5, 0.1791], ["Si", 0.5027, 0.25, 0.1791], ["Ge", 0.7472, 0.0, 0.1791], ["Si", 0.5027, 0.75, 0.1791], ["Ge", 0.7472, 0.5, 0.1791], ["Si", 0.1223, 0.125, 0.1344], ["Ge", 0.3778, 0.375, 0.1344], ["Si", 0.1223, 0.625, 0.1344], ["Ge", 0.3778, 0.875, 0.1344], ["Si", 0.6223, 0.125, 0.1344], ["Ge", 0.8778, 0.375, 0.1344], ["Si", 0.6223, 0.625, 0.1344], ["Ge", 0.8778, 0.875, 0.1344], ["Si", 0.9975, 0.0045, 0.0877], ["Ge", 0.2532, 0.2446, 0.0915], ["Si", 0.0004, 0.5026, 0.0892], ["Ge", 0.2456, 0.7522, 0.0858], ["Si", 0.5027, 0.0012, 0.0898], ["Ge", 0.7427, 0.2505, 0.0833], ["Si", 0.5029, 0.5016, 0.0859], ["Ge", 0.7484, 0.7489, 0.0897], ["Si", 0.1246, 0.3692, 0.0492], ["Ge", 0.4038, 0.1507, 0.0455], ["Si", 0.1132, 0.8792, 0.0414], ["Ge", 0.3881, 0.6354, 0.039], ["Si", 0.6042, 0.3709, 0.0344], ["Ge", 0.8825, 0.1309, 0.0369], ["Si", 0.6072, 0.8603, 0.0469], ["Ge", 0.896, 0.6455, 0.0436], ["Si", 0.0372, 0.2475, 0.9953], ["Ge", 0.2402, 0.0406, 0.0092], ["Si", 0.9961, 0.811, 0.979], ["Ge", 0.2624, 0.4786, 0.0035], ["Si", 0.4933, 0.3268, 0.9663], ["Ge", 0.747, 0.9746, 0.0022], ["Si", 0.5031, 0.7159, 0.9764], ["Ge", 0.7412, 0.528, 0.0033], ["Zr", 0.2786, 0.3751, 0.8283], ["Zr", 0.95, 0.5056, 0.5413], ["O", 0.4276, 0.643, 0.9368], ["O", 0.1783, 0.652, 0.6276], ["O", 0.014, 0.8686, 0.8128], ["O", 0.3358, 0.4992, 0.8792], ["Zr", 0.87, 0.0404, 0.6734], ["Zr", 0.249, 0.6278, 0.9095], ["O", 0.8985, 0.1213, 0.7341], ["Hf", 0.7736, 0.0294, 0.89], ["Zr", 0.7229, 0.3375, 0.894], ["O", 0.6937, 0.6764, 0.8016], ["Zr", 0.1945, 0.9684, 0.9062], ["Hf", 0.2552, 0.5069, 0.597], ["O", 0.8757, 0.8951, 0.7261], ["O", 0.6004, 0.9943, 0.8696], ["O", 0.358, 0.3784, 0.9721], ["O", 0.65, 0.3562, 0.7162], ["O", 0.9766, 0.6894, 0.947], ["Zr", 0.7838, 0.7166, 0.9292], ["O", 0.4599, 0.2671, 0.6649], ["O", 0.309, 0.1106, 0.6138], ["Zr", 0.8092, 0.4335, 0.7234], ["Zr", 0.8906, 0.1275, 0.5491], ["Zr", 0.3893, 0.183, 0.7205], ["O", 0.3926, 0.3701, 0.5768], ["O", 0.4032, 0.5972, 0.575], ["O", 0.6303, 0.6266, 0.4489], ["Zr", 0.6213, 0.8177, 0.8365], ["O", 0.8076, 0.2116, 0.5004], ["Zr", 0.5195, 0.5553, 0.8816], ["Zr", 0.3427, 0.9336, 0.6323], ["O", 0.1709, 0.5418, 0.9591], ["O", 0.0968, 0.5776, 0.8799], ["O", 0.5015, 0.9024, 0.5985], ["O", 0.5959, 0.5305, 0.6363], ["O", 0.8485, 0.8525, 0.9773], ["O", 0.6356, 0.2554, 0.8489], ["O", 0.7404, 0.7217, 0.6777], ["Zr", 0.7725, 0.612, 0.6276], ["O", 0.3348, 0.7456, 0.7457], ["Zr", 0.6129, 0.8403, 0.652], ["O", 0.3083, 0.9961, 0.9574], ["O", 0.0734, 0.1135, 0.5672], ["O", 0.9761, 0.9318, 0.6424], ["O", 0.001, 0.1867, 0.6685], ["Zr", 0.0637, 0.2223, 0.7362], ["Hf", 0.8131, 0.5479, 0.8197], ["O", 0.4271, 0.3498, 0.744], ["O", 0.0093, 0.8601, 0.5564], ["O", 0.1203, 0.5245, 0.5555], ["O", 0.2061, 0.8526, 0.6663], ["Hf", 0.4537, 0.0706, 0.8197], ["O", 0.4307, 0.7932, 0.6689], ["O", 0.2159, 0.1866, 0.6993], ["O", 0.682, 0.0144, 0.9495], ["Zr", 0.4606, 0.2209, 0.6006], ["O", 0.8251, 0.1535, 0.6116], ["O", 0.5206, 0.5774, 0.7329], ["O", 0.4268, 0.0205, 0.6861], ["O", 0.1339, 0.6137, 0.7158], ["O", 0.0413, 0.1477, 0.7964], ["O", 0.4838, 0.9434, 0.4899], ["O", 0.8458, 0.0927, 0.8353], ["O", 0.7025, 0.9871, 0.6579], ["Zr", 0.0933, 0.5188, 0.7642], ["O", 0.1486, 0.1034, 0.4648], ["O", 0.2135, 0.8405, 0.4911], ["O", 0.898, 0.395, 0.8698], ["O", 0.6348, 0.7168, 0.8927], ["Zr", 0.4196, 0.6123, 0.784], ["O", 0.1899, 0.7921, 0.8815], ["O", 0.4956, 0.8957, 0.7985], ["O", 0.6016, 0.847, 0.7234], ["Hf", 0.7569, 0.7708, 0.7432], ["O", 0.3866, 0.2354, 0.826], ["O", 0.0048, 0.3378, 0.9554], ["O", 0.1371, 0.3237, 0.8615], ["O", 0.4817, 0.4614, 0.8186], ["O", 0.8349, 0.5964, 0.7452], ["Zr", 0.0117, 0.7461, 0.8576], ["O", 0.2207, 0.8932, 0.5834], ["Zr", 0.5815, 0.3235, 0.7873], ["Zr", 0.5386, 0.4892, 0.5696], ["Zr", 0.0766, 0.8033, 0.6163], ["Hf", 0.4317, 0.8947, 0.7357], ["O", 0.7611, 0.3965, 0.788], ["Zr", 0.4866, 0.0152, 0.931], ["Zr", 0.9082, 0.9956, 0.7846], ["O", 0.5508, 0.1523, 0.7696], ["O", 0.7109, 0.8165, 0.5005], ["Zr", 0.4999, 0.4486, 0.6878], ["O", 0.8046, 0.5109, 0.9467], ["O", 0.0709, 0.8971, 0.9463], ["O", 0.775, 0.9806, 0.5523], ["O", 0.6439, 0.6575, 0.976], ["O", 0.888, 0.6576, 0.5144], ["O", 0.7622, 0.5017, 0.573], ["O", 0.9178, 0.324, 0.5648], ["Zr", 0.985, 0.4942, 0.9225], ["O", 0.9272, 0.6828, 0.6016], ["O", 0.3676, 0.0116, 0.8777], ["Zr", 0.7896, 0.3316, 0.6089], ["O", 0.6822, 0.4957, 0.8629], ["O", 0.125, 0.6173, 0.458], ["O", 0.9675, 0.4398, 0.4814], ["O", 0.3443, 0.5221, 0.6631], ["O", 0.5009, 0.8504, 0.9564], ["O", 0.6169, 0.319, 0.5923], ["Zr", 0.5913, 0.9546, 0.5437], ["Zr", 0.9938, 0.2156, 0.8572], ["O", 0.8337, 0.1932, 0.9082], ["O", 0.4975, 0.1901, 0.9473], ["O", 0.7522, 0.8933, 0.7971], ["O", 0.6289, 0.1041, 0.4579], ["O", 0.4676, 0.6936, 0.8393], ["O", 0.8354, 0.4513, 0.6569], ["O", 0.5336, 0.1136, 0.5559], ["O", 0.981, 0.3855, 0.7335], ["O", 0.0772, 0.0816, 0.8851], ["O", 0.6974, 0.7611, 0.5933], ["O", 0.8428, 0.8613, 0.8876], ["O", 0.2541, 0.5482, 0.7961], ["O", 0.8686, 0.6347, 0.8774], ["O", 0.9884, 0.6131, 0.8078], ["Hf", 0.8383, 0.7939, 0.5497], ["O", 0.1755, 0.3519, 0.6192], ["Zr", 0.1381, 0.9605, 0.5297], ["O", 0.5313, 0.4752, 0.5035], ["Zr", 0.141, 0.1901, 0.628], ["O", 0.1351, 0.1447, 0.9817], ["O", 0.9706, 0.9959, 0.493], ["Hf", 0.2743, 0.6815, 0.6838], ["O", 0.346, 0.0418, 0.7664], ["O", 0.1727, 0.3472, 0.7724], ["O", 0.5651, 0.4048, 0.928]]}, "structure_after_r2scan": {"lattice_angstrom": [[11.106, 0.0, 0.0], [0.0, 11.106, 0.0], [0.0, 0.0, 30.997]], "sites_fractional": [["Si", 0.0249, 0.0286, 0.4485], ["Ge", 0.2455, 0.2412, 0.4628], ["Si", 0.0299, 0.5111, 0.4431], ["Ge", 0.2149, 0.7411, 0.4476], ["Si", 0.5191, 0.0093, 0.4473], ["Ge", 0.7362, 0.2174, 0.4514], ["Si", 0.5355, 0.5164, 0.4552], ["Ge", 0.7257, 0.75, 0.4497], ["Si", 0.1358, 0.3627, 0.4032], ["Ge", 0.3727, 0.1295, 0.4071], ["Si", 0.1116, 0.8789, 0.4012], ["Ge", 0.3808, 0.6229, 0.4112], ["Si", 0.6231, 0.3708, 0.4079], ["Ge", 0.8847, 0.1298, 0.4028], ["Si", 0.6182, 0.8766, 0.3994], ["Ge", 0.8792, 0.6295, 0.406], ["Si", 0.006, 0.2544, 0.3579], ["Ge", 0.2495, 0.0021, 0.36], ["Si", 0.9973, 0.7496, 0.3579], ["Ge", 0.2521, 0.5011, 0.3609], ["Si", 0.5015, 0.2478, 0.361], ["Ge", 0.7512, 0.0012, 0.3587], ["Si", 0.4976, 0.7449, 0.3596], ["Ge", 0.7478, 0.4995, 0.3615], ["Si", 0.1223, 0.125, 0.3135], ["Ge", 0.3778, 0.375, 0.3135], ["Si", 0.1223, 0.625, 0.3135], ["Ge", 0.3778, 0.875, 0.3135], ["Si", 0.6223, 0.125, 0.3135], ["Ge", 0.8778, 0.375, 0.3135], ["Si", 0.6223, 0.625, 0.3135], ["Ge", 0.8778, 0.875, 0.3135], ["Si", 0.0027, 0.0, 0.2687], ["Ge", 0.2472, 0.25, 0.2687], ["Si", 0.0027, 0.5, 0.2687], ["Ge", 0.2472, 0.75, 0.2687], ["Si", 0.5027, 0.0, 0.2687], ["Ge", 0.7472, 0.25, 0.2687], ["Si", 0.5027, 0.5, 0.2687], ["Ge", 0.7472, 0.75, 0.2687], ["Si", 0.1223, 0.375, 0.2239], ["Ge", 0.3778, 0.125, 0.2239], ["Si", 0.1223, 0.875, 0.2239], ["Ge", 0.3778, 0.625, 0.2239], ["Si", 0.6223, 0.375, 0.2239], ["Ge", 0.8778, 0.125, 0.2239], ["Si", 0.6223, 0.875, 0.2239], ["Ge", 0.8778, 0.625, 0.2239], ["Si", 0.0027, 0.25, 0.1791], ["Ge", 0.2472, 0.0, 0.1791], ["Si", 0.0027, 0.75, 0.1791], ["Ge", 0.2472, 0.5, 0.1791], ["Si", 0.5027, 0.25, 0.1791], ["Ge", 0.7472, 0.0, 0.1791], ["Si", 0.5027, 0.75, 0.1791], ["Ge", 0.7472, 0.5, 0.1791], ["Si", 0.1223, 0.125, 0.1344], ["Ge", 0.3778, 0.375, 0.1344], ["Si", 0.1223, 0.625, 0.1344], ["Ge", 0.3778, 0.875, 0.1344], ["Si", 0.6223, 0.125, 0.1344], ["Ge", 0.8778, 0.375, 0.1344], ["Si", 0.6223, 0.625, 0.1344], ["Ge", 0.8778, 0.875, 0.1344], ["Si", 0.9994, 0.0025, 0.0879], ["Ge", 0.2534, 0.2436, 0.092], ["Si", 0.9994, 0.5044, 0.0897], ["Ge", 0.2432, 0.7527, 0.0852], ["Si", 0.5023, 1.0, 0.091], ["Ge", 0.744, 0.2492, 0.0851], ["Si", 0.5054, 0.4996, 0.0874], ["Ge", 0.7517, 0.7438, 0.0911], ["Si", 0.1231, 0.3696, 0.0509], ["Ge", 0.4079, 0.1504, 0.0458], ["Si", 0.1079, 0.8785, 0.0378], ["Ge", 0.3902, 0.6326, 0.042], ["Si", 0.6071, 0.3657, 0.0363], ["Ge", 0.8845, 0.1314, 0.0393], ["Si", 0.6067, 0.8545, 0.0502], ["Ge", 0.902, 0.651, 0.0428], ["Si", 0.0403, 0.2452, 0.9978], ["Ge", 0.2445, 0.0382, 0.0115], ["Si", 0.9879, 0.8481, 0.9706], ["Ge", 0.2666, 0.4758, 0.0086], ["Si", 0.4943, 0.3219, 0.9697], ["Ge", 0.7423, 0.9785, 0.0109], ["Si", 0.5086, 0.7082, 0.981], ["Ge", 0.7524, 0.5183, 0.0085], ["Zr", 0.2569, 0.3764, 0.8353], ["Zr", 0.9434, 0.4934, 0.5404], ["O", 0.4331, 0.6364, 0.9407], ["O", 0.1733, 0.6514, 0.63], ["O", 0.018, 0.8548, 0.8184], ["O", 0.3302, 0.4998, 0.8841], ["Zr", 0.867, 0.0421, 0.6744], ["Zr", 0.2488, 0.6308, 0.9173], ["O", 0.8968, 0.1044, 0.7366], ["Hf", 0.7977, 0.9943, 0.9099], ["Zr", 0.6927, 0.3027, 0.8887], ["O", 0.7052, 0.6735, 0.8068], ["Zr", 0.207, 0.9742, 0.9051], ["Hf", 0.2459, 0.5037, 0.5998], ["O", 0.884, 0.8746, 0.7309], ["O", 0.6296, 0.9671, 0.8849], ["O", 0.3606, 0.3766, 0.9761], ["O", 0.6448, 0.349, 0.713], ["O", 0.9816, 0.7238, 0.9418], ["Zr", 0.7877, 0.6843, 0.9334], ["O", 0.4536, 0.263, 0.6652], ["O", 0.3012, 0.1085, 0.6192], ["Zr", 0.8028, 0.4325, 0.7227], ["Zr", 0.8857, 0.124, 0.5502], ["Zr", 0.3795, 0.1755, 0.7209], ["O", 0.3813, 0.3683, 0.5785], ["O", 0.3935, 0.5933, 0.5772], ["O", 0.6324, 0.6233, 0.4583], ["Zr", 0.6314, 0.8153, 0.8426], ["O", 0.7995, 0.212, 0.5037], ["Zr", 0.5149, 0.5472, 0.8843], ["Zr", 0.34, 0.9299, 0.635], ["O", 0.1795, 0.5516, 0.9675], ["O", 0.0995, 0.5784, 0.8863], ["O", 0.5004, 0.905, 0.6019], ["O", 0.5869, 0.5292, 0.6363], ["O", 0.8377, 0.877, 0.9712], ["O", 0.5949, 0.223, 0.8439], ["O", 0.7283, 0.707, 0.6809], ["Zr", 0.7654, 0.6105, 0.6276], ["O", 0.3437, 0.7408, 0.7489], ["Zr", 0.6063, 0.8337, 0.6552], ["O", 0.3086, 0.9873, 0.9591], ["O", 0.0671, 0.1107, 0.5702], ["O", 0.9871, 0.946, 0.6455], ["O", 0.988, 0.1976, 0.6717], ["Zr", 0.0515, 0.2188, 0.739], ["Hf", 0.8071, 0.5328, 0.8216], ["O", 0.4096, 0.3482, 0.7412], ["O", 0.0057, 0.86, 0.5593], ["O", 0.1095, 0.516, 0.5593], ["O", 0.2027, 0.8509, 0.6692], ["Hf", 0.455, 0.0897, 0.8233], ["O", 0.4263, 0.7841, 0.6691], ["O", 0.2018, 0.1766, 0.7037], ["O", 0.6747, 0.032, 0.9614], ["Zr", 0.449, 0.2175, 0.6008], ["O", 0.8182, 0.1504, 0.6146], ["O", 0.5299, 0.5457, 0.7408], ["O", 0.4252, 0.0107, 0.6906], ["O", 0.1327, 0.6186, 0.7202], ["O", 0.0225, 0.1433, 0.7998], ["O", 0.4812, 0.9401, 0.4914], ["O", 0.8689, 0.0454, 0.8507], ["O", 0.7028, 0.9759, 0.6628], ["Zr", 0.0835, 0.5176, 0.7665], ["O", 0.1469, 0.0946, 0.4693], ["O", 0.2082, 0.8333, 0.4947], ["O", 0.8718, 0.3635, 0.8657], ["O", 0.6381, 0.6922, 0.8962], ["Zr", 0.4137, 0.6008, 0.7864], ["O", 0.1862, 0.7948, 0.89], ["O", 0.5064, 0.9109, 0.8057], ["O", 0.5979, 0.8392, 0.727], ["Hf", 0.7562, 0.7623, 0.7458], ["O", 0.3421, 0.2249, 0.8312], ["O", 0.002, 0.3206, 0.9551], ["O", 0.1024, 0.3483, 0.8706], ["O", 0.4618, 0.4455, 0.8213], ["O", 0.8373, 0.5894, 0.7482], ["Zr", 0.0054, 0.735, 0.8653], ["O", 0.2179, 0.8945, 0.5861], ["Zr", 0.5665, 0.3363, 0.7798], ["Zr", 0.5275, 0.485, 0.5691], ["Zr", 0.0729, 0.8051, 0.619], ["Hf", 0.4348, 0.8958, 0.7439], ["O", 0.7482, 0.3893, 0.7861], ["Zr", 0.4963, 0.0086, 0.9358], ["Zr", 0.9106, 0.9763, 0.7893], ["O", 0.5332, 0.1639, 0.7661], ["O", 0.7147, 0.8201, 0.5016], ["Zr", 0.4932, 0.4413, 0.6857], ["O", 0.8203, 0.5046, 0.9531], ["O", 0.0391, 0.95, 0.9384], ["O", 0.7694, 0.9792, 0.5562], ["O", 0.6475, 0.6462, 0.9813], ["O", 0.8848, 0.6528, 0.5195], ["O", 0.7588, 0.4955, 0.5742], ["O", 0.9134, 0.3172, 0.5676], ["Zr", 0.9846, 0.4521, 0.91], ["O", 0.9191, 0.6948, 0.6083], ["O", 0.3858, 0.0103, 0.8806], ["Zr", 0.78, 0.3278, 0.6102], ["O", 0.669, 0.4701, 0.8614], ["O", 0.1224, 0.6131, 0.4614], ["O", 0.9648, 0.434, 0.4808], ["O", 0.3382, 0.5219, 0.6664], ["O", 0.5074, 0.8433, 0.9612], ["O", 0.6058, 0.3168, 0.5941], ["Zr", 0.5869, 0.9521, 0.5451], ["Zr", 0.9821, 0.1947, 0.8599], ["O", 0.8139, 0.1792, 0.9103], ["O", 0.4954, 0.1881, 0.948], ["O", 0.7496, 0.8901, 0.7982], ["O", 0.6256, 0.1023, 0.4611], ["O", 0.4767, 0.6855, 0.8388], ["O", 0.8288, 0.4495, 0.657], ["O", 0.5251, 0.1101, 0.5573], ["O", 0.9722, 0.3834, 0.7349], ["O", 0.1203, 0.1085, 0.8818], ["O", 0.6904, 0.7579, 0.5947], ["O", 0.8325, 0.8226, 0.8847], ["O", 0.2446, 0.544, 0.7993], ["O", 0.8711, 0.5973, 0.882], ["O", 0.9831, 0.5964, 0.8133], ["Hf", 0.8357, 0.7937, 0.5521], ["O", 0.173, 0.3463, 0.6239], ["Zr", 0.1357, 0.9586, 0.5312], ["O", 0.5176, 0.4681, 0.5038], ["Zr", 0.1282, 0.1855, 0.6305], ["O", 0.1444, 0.1479, 0.9861], ["O", 0.9655, 0.9962, 0.496], ["Hf", 0.2696, 0.6831, 0.6862], ["O", 0.3446, 0.0421, 0.7704], ["O", 0.1531, 0.3437, 0.7794], ["O", 0.5651, 0.3957, 0.9294]]}, "definitions": "The barrier for holes is the channel's valence edge less the insulator's, and that for electrons is the insulator's conduction edge less the channel's. By our own rule, the glass's valence edge passes over one filled level for every 20 anions, which in oxides usually puts it 0.2 to 0.7 eV under the highest, and with nitrogen can put it further. Its conduction edge passes over up to as many empty levels that are spread over fewer than ten atoms.", "run_times": ["r²SCAN and HSE06 on the channel's crystal in our DFT code (8 atoms): 40 s on 16 vCPUs (AMD EPYC).", "melt, quench and vibrations of the glass with PET-MAD, 6 runs (105 atoms): 776 to 2,480 s each on 4 vCPUs (AMD EPYC, Intel Xeon).", "r²SCAN relaxation of the glass in our DFT code, 6 runs (105 atoms): 126 to 591 s each on 16 vCPUs (AMD EPYC, Intel Xeon).", "levels of the glass in our DFT code, once with HSE06 and twice with dielectric-dependent PBE0, 6 runs (105 atoms): 230 to 538 s each on 16 vCPUs (AMD EPYC, Intel Xeon).", "melt and quench of the insulator on the channel with PET-MAD, 10 runs (224 atoms): 1,192 to 1,478 s each on 16 vCPUs (AMD EPYC).", "r²SCAN relaxation of the stack in our DFT code, 10 runs (224 atoms): 234 to 833 s each on 16 vCPUs (AMD EPYC, Intel Xeon)."]}